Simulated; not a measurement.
{"formula": "Sr6ZrO8", "space_group": "Fm-3m", "property": "barrier to an ion's migration", "of": {"ion": "O", "charge": -2, "mechanism": "vacancy", "path": "the easiest"}, "method": {"name": "HSE06 in a supercell, on paths from nudged elastic bands in the learned potential PET-MAD", "program": "The DFT code, with UPET 0.3.1 and ASE 3.30 for the paths", "known_error": "In our tests on 21 barriers of charged defects in insulators, nearly all of them vacancies, HSE06 missed the measured one by 0.16 eV on average and was too low in 17, where r²SCAN missed by 0.13 eV."}, "notes": ["The barrier is the least energy, above the lowest form of one isolated vacancy, at which the hops that were found join into an endless path. The energy to make the vacancy, its binding to other defects, and zero-point motion are left out.", "The supercell has 60 atoms and repeats every 10.1 Å, with the crystal's lattice held. The vacancy is made by removing O²⁻, against a uniform background charge, so no polaron goes with it. The lattice is r²SCAN's, and HSE06's own could give another barrier. The potential has no notion of charge, so its own energies may be those of another charge.", "The potential's own figures come from structures that the learned potential PET-MAD relaxed and DFT didn't. The potential was trained on r²SCAN, and has no notion of charge.", "HSE06 samples the supercell's whole zone with one special k-point.", "Within one search, any second potential only recalculates the energies, with no atom moved, and its figures aren't given here.", "An element's sites are numbered in the order in which the structure lists them.", "The search follows a limited number of forms and hops, and can miss a lower path.", "Fixed settings of the search for hops, unless a run says otherwise: BFGS relaxes the defect's forms to 0.015 eV/Å or for 150 steps, whichever comes first. Each hop is first relaxed halfway along, in up to 5 of the roomiest ways past the atoms in between. Only hops that may bear on a barrier, and a few more, get a band, by one of those ways. Another way gets one only if its middle lies below that band's top, so a lower way can be missed. A band starts with 5 to 9 images between its ends, and has springs of 1 eV/Å² and the improved tangent. FIRE moves it to 0.3 eV/Å or for 25 steps, and then, with its top image climbing and looser limits for the others, to 0.04 eV/Å or for 80 steps. A band that passes a resting place is split there. A top image that hasn't settled is then moved on its own, by BFGS. A hop is given up if its ends relax to other places, if over 0.12 eV/Å is left on its top image, or if an atom jumps over 2.2 Å between images. In a larger cell BFGS relaxes each form and saddle to 0.01 eV/Å or for 110 steps, with a saddle kept from moving along its unstable mode, or along its band if none is found. It counts as lost there if its fastest atom's distance to one of its 4 nearest neighbours changes by over 0.3 Å. Any band still running 120 minutes into the search is stopped, and so is any relaxation at 180 minutes.", "Fixed settings of the denser bands in PET-MAD: up to 12 hops that still have no saddle, and may decide the easiest path or the barrier that was asked for, get such bands from two starts, and keep the lower. Those have 7 to 35 images between their ends, whatever number the run has set, and springs of 5 eV/Å². FIRE moves them whole for up to 250 steps, and only then do their top images climb, by BFGS. They are given up 220 minutes into the search, and in this potential the search's other two limits on time are 180 minutes longer than usual.", "Fixed settings of DFT's correction of a hop: it takes up to 10 quasi-Newton steps, which start from the potential's force constants and move no atom over 0.2 Å. They end once the next is predicted to change the energy by under 0.02 eV, or 0.06 after the last that is allowed, and that change is added. A saddle whose first forces reach 0.15 eV/Å (rms) is also tested by a step off it, if any step is left. HSE06 takes its own such steps after the semilocal functional's, from that one's geometry and force constants wherever it has settled the cell.", "The remaining notes are on the crystal's structure and ground state.", "The gap in r²SCAN is typically 20 to 30% too narrow, by our tests."], "caution": "Some of these results are doubtful; see the notes after them.", "structure": {"cell": {"a": 10.145}, "sites": [["Sr", "24d", 0, 0.25, 0.25], ["Zr", "4a", 0, 0, 0], ["O", "8c", 0.25, 0.25, 0.25], ["O", "24e", 0.211, 0, 0]], "relaxed_in": "r²SCAN", "starting_structure": "a calculated one from the Alexandria database"}, "values": {"barrier_eV": 2.16, "path_crosses_the_crystal": "in all three directions", "hops_calculated_in_DFT": [{"between": "O2 and O2", "length_Å": 4.15, "direction": "along ⟨110⟩", "saddle_above_the_lowest_form_eV": 2.16}, {"between": "O2 and O1", "length_Å": 3.61, "saddle_above_the_lowest_form_eV": 2.71}], "energy_above_the_lowest_form_eV": {"O2": 0.0, "O1": 1.32}, "neighbours_of_the_moving_ion": {"at_the_limiting_saddle": "1 Sr at 2.28 Å, 4 more Sr at 2.88 to 2.93 Å and 4 O at 3.22 to 3.49 Å", "nearest_other_atom_there": "O at 4.04 Å", "nearest_Sr_there_had_they_not_moved": "1.88 Å", "nearest_Sr_when_it_is_on_its_lattice_site": "4 at 2.57 Å"}, "by_the_learned_potential_alone": {"barrier_without_size_correction_eV": null, "energies_along_the_limiting_hop_without_size_correction_eV": [0.0, 0.63, 1.58, 2.25, 2.51, 2.27, 1.6, 0.64, 0.01], "limiting_hop_bows_by_Å": 0.4}}, "ground_state": {"method": "r²SCAN", "program": "dft", "energy_above_hull_meV_per_atom": 19, "magnetic_order": "none"}, "notes_on_the_results": {"notes": ["As the potential relaxes it in this supercell, without DFT, the vacancy is lowest at O2. It is 0.40 eV higher at O1.", "The path also needs 1 other kind of hop, with a lower saddle, which this calculation left to the potential.", "The barrier isn't corrected for the strain between the defect and its periodic copies, which is often worth 0.1 eV. The potential's correction, from a cell of 240 atoms (17.6 Å), wasn't applied, since the potential misses HSE06's energy for a form or saddle here by over 0.2 eV. With the larger cell's energies, the potential's own barrier would go from 2.51 to 1.97 eV. No elastic band was run there, and its forms and saddles were only relaxed again, so one of them may have turned into another. By a sum over point charges, the charge's interaction with its copies makes the barrier too high by about 0.8 eV divided by the static permittivity, which wasn't calculated.", "For comparison, r²SCAN by the DFT code puts the limiting saddle 2.13 eV above the same form of the vacancy, in the same supercell, where HSE06 has 2.16.", "On the vacancy as r²SCAN had relaxed it, HSE06 found forces of 0.15 eV/Å (rms), and took 1 step, which moved atoms by up to 0.02 Å. On the saddle as r²SCAN had relaxed it, HSE06 found forces of 0.10 eV/Å (rms), for which the change from relaxing, under 0.02 eV, was only estimated.", "Of 6 candidate hops, the potential has a finished band for 3. With no correction for the cell's size, it has the limiting hop's top at 2.51 eV. The lowest hop that this calculation left to the potential is one from O2 to O2, of 3.03 Å along ⟨110⟩, with its top at 1.20 eV. Those with no finished band include one from O2 to O2, of 4.28 Å along ⟨100⟩, whose roughly relaxed middle lies at 4.70 eV.", "The potential's own barrier has no value, since the top of a hop that may decide the barrier changes from 2.51 to 1.97 eV between supercells of 60 and 240 atoms. Taken as they stand, its energies give 2.51 eV in this supercell."]}, "run_times": {"this_property": ["HSE06 single point, 8 runs: from 10 s (15 atoms, 16 k-points) to 44 s (59 atoms, 1 k-point, charged cell) on 16 vCPUs (AMD EPYC), summing to 4.5 min.", "r²SCAN single point, 13 runs: from 6 s (15 atoms, 16 k-points) to 21 s (59 atoms, 1 k-point, charged cell) on 4 vCPUs (AMD EPYC), summing to 3.6 min.", "The learned potential PET-MAD, relaxations and nudged elastic bands for a vacancy's hops, then single points of the smaller cell in PET-OMat (59 atoms, at least 3 paths, minima and saddles relaxed again with 239 atoms): 4.8 min on 16 vCPUs (AMD EPYC).", "The learned potential PET-MAD, finite-difference Hessian to precondition DFT's steps, 4 runs (59 atoms): 45 to 63 s each on 4 vCPUs (AMD EPYC), summing to 3.6 min.", "Together these used 2.9 vCPU-hours."]}}